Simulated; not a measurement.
{"subject": "Segregation of Si to the coincidence interface of Cu(111) with Ta-terminated rock-salt TaN(111)", "series": ["Guests at the coincidence interface of Cu(111) with Ta-terminated rock-salt TaN(111), in which the guest changes", "Si at the interfaces of Cu (fcc), in which the other material or the faces that meet changes"], "method": "Plane-wave PAW r²SCAN, at a cutoff of 510 eV, with no spin–orbit coupling, zero-point energy or entropy. The periodic cell has 154 sites and one guest for every 0.72 nm² of the interface, 9.1 Å from its images. Its size is fixed, and its second interface, whose atoms are held, is 14.6 Å away across the Cu. The learned potential PET-MAD proposed forms at the interface from 100 starts. r²SCAN relaxed 8 of those forms, mostly the likeliest to be lowest. The perfect crystal, in a cell of 108 sites, was searched likewise. The starts had the guest both on sites and in holes, and an atom that it replaces goes to the perfect crystal. A guest beside a vacancy wasn't tried, and a large one may lie lower there. Nor was it tried on the sites of the TaN or inside that, where it may lie lower. Relaxations ran to 0.015 eV/Å, looser than the program's default, on 6 k-points with a Gaussian smearing of 0.25 eV. Each energy is a single point on 33 k-points, at a smearing of 0.15 eV, with a search for lower electronic states, extrapolated to no smearing. In those the program solves a few k-points and interpolates to the rest, which isn't its default, and the search's trials take a coarser mesh. The other cells' meshes are about as dense. The other methods are such single points on r²SCAN's lowest structures, scaled to their own volume of Cu: PBEsol (480 eV, lengths × 0.9964) and RPBE (480 eV, lengths × 1.0269). Neighbours are an element's atoms up to 1.25 times as far as its nearest. A segregation energy is a form's energy less that of the guest's lowest form in the perfect crystal, so a negative one means that the interface binds it. Whether the guest would dissolve or precipitate isn't tested.", "known_errors": "In our tests on 6 cases at interfaces, twice the area moved the lowest segregation energy by 0.04 eV on average (8% of the mean size, and at most 0.11 eV), and the change in the work of separation by 0.07 eV on average (8% of the mean size, and at most 0.18 eV). Harder searches on other potentials found a form over 0.05 eV lower, in the bulk or at the interface, in none of 20 random cases, and on the faces in 4 of 20. None of those tests had a compound wire or SiO2. ", "lab_check": "Too few measurements could be compared to pass or fail our segregation energies at interfaces. Against the only one, a loosely measured enthalpy at Al's interface with Al₂O₃, r²SCAN bound the guest too weakly, by 57% of the measured size.", "clean_interface": {"method": "r²SCAN", "surface_cells_of_wire_and_partner": [13, 9], "angle_between_their_shortest_lattice_vectors_deg": 13.9, "wire_strain_percent": 0, "partner_principal_strains_percent": [-2.3, -2.3], "wire_thickness_A": 14.6, "partner_thickness_A": 10.1, "wire_atoms_in_a_full_layer": 13, "wire_atoms_added_at_the_interface": 0, "wires_outer_layers": [{"atoms": 13, "spacing_from_the_partners_first_layer_A": 2.23}], "pairs_across_the_interface": {"Cu-N": {"shortest_A": 3.46}, "Cu-Ta": {"shortest_A": 2.46, "within_3.62_A": {"pairs_per_nm2": 52.8, "mean_A": 2.85}}}, "work_of_separation_J_m2": 4.08, "work_of_parting_one_layer_within_the_wire_J_m2": 2.9, "partner": "Every layer of it has distorted, by 0.15 to 0.3 Å.", "found_by": "learned potentials' searches over translations and the number of the wire's atoms, with the lowest forms relaxed in r²SCAN. The orientation and termination were chosen, and the interface was kept sharp."}, "in_the_perfect_crystal": [{"form": "in place of Cu", "r²SCAN": {"site_without_the_guest": {"neighbours": "12 Cu at a mean 2.53 Å", "Voronoi_volume_A3": 11.4}, "guest_to_neighbours_A": {"Cu": [2.52, 2.52, 2.52, 2.52, 2.52, 2.52, 2.52, 2.52, 2.52, 2.52, 2.52, 2.52]}, "guest_Voronoi_volume_A3": 11.3, "largest_move_of_the_host_A": 0.02, "guest_Bader_charge_e": 0.1}}], "at_the_interface": [{"form": "in place of Cu, 1.6 Å from the plane (the tightest site)", "such_places_per_nm2": 1.39, "r²SCAN": {"site_without_the_guest": {"neighbours": "9 Cu at a mean 2.43 Å and 1 Ta at a mean 2.46 Å", "Voronoi_volume_A3": 11.0}, "guest_to_neighbours_A": {"Cu": [2.29, 2.29, 2.3, 2.46, 2.47, 2.48, 2.49, 2.49, 2.52], "Ta": [2.47]}, "guest_Voronoi_volume_A3": 10.8, "largest_move_of_the_host_A": 0.08, "guest_Bader_charge_e": 0.09, "segregation_energy_eV": -0.58}}, {"form": "in place of Cu, 1.1 Å from the plane", "such_places_per_nm2": 1.39, "r²SCAN": {"site_without_the_guest": {"neighbours": "8 Cu at a mean 2.52 Å and 3 Ta at a mean 2.77 Å", "Voronoi_volume_A3": 12.5}, "guest_to_neighbours_A": {"Cu": [2.38, 2.45, 2.48, 2.48, 2.49, 2.5, 2.53, 2.65], "Ta": [2.69, 2.74, 2.94]}, "guest_Voronoi_volume_A3": 12.3, "largest_move_of_the_host_A": 0.1, "guest_Bader_charge_e": -0.26, "segregation_energy_eV": -0.45}}, {"form": "in place of Cu, 1.0 Å from the plane", "such_places_per_nm2": 1.39, "r²SCAN": {"site_without_the_guest": {"neighbours": "9 Cu at a mean 2.57 Å and 3 Ta at a mean 2.79 Å", "Voronoi_volume_A3": 12.5}, "guest_to_neighbours_A": {"Cu": [2.37, 2.45, 2.46, 2.5, 2.51, 2.51, 2.51, 2.67], "Ta": [2.68, 2.77, 2.95]}, "guest_Voronoi_volume_A3": 12.3, "largest_move_of_the_host_A": 0.1, "guest_Bader_charge_e": -0.24, "segregation_energy_eV": -0.42}}, {"form": "in place of Cu, 1.0 Å from the plane", "such_places_per_nm2": 1.39, "r²SCAN": {"site_without_the_guest": {"neighbours": "9 Cu at a mean 2.57 Å and 3 Ta at a mean 2.79 Å", "Voronoi_volume_A3": 12.5}, "guest_to_neighbours_A": {"Cu": [2.37, 2.44, 2.45, 2.49, 2.5, 2.51, 2.53, 2.66], "Ta": [2.67, 2.76, 2.99]}, "guest_Voronoi_volume_A3": 12.3, "largest_move_of_the_host_A": 0.08, "guest_Bader_charge_e": -0.22, "segregation_energy_eV": -0.41}}, {"form": "in place of Cu, 1.1 Å from the plane", "such_places_per_nm2": 1.39, "r²SCAN": {"site_without_the_guest": {"neighbours": "9 Cu at a mean 2.57 Å and 3 Ta at a mean 2.84 Å", "Voronoi_volume_A3": 12.5}, "guest_to_neighbours_A": {"Cu": [2.37, 2.37, 2.41, 2.45, 2.48, 2.54, 2.73, 2.75], "Ta": [2.59, 2.78, 3.02]}, "guest_Voronoi_volume_A3": 12.3, "largest_move_of_the_host_A": 0.11, "guest_Bader_charge_e": -0.21, "segregation_energy_eV": -0.41}}, {"form": "in place of Cu, 1.0 Å from the plane (the roomiest site)", "such_places_per_nm2": 1.39, "r²SCAN": {"site_without_the_guest": {"neighbours": "9 Cu at a mean 2.58 Å and 3 Ta at a mean 2.81 Å", "Voronoi_volume_A3": 12.8}, "guest_to_neighbours_A": {"Cu": [2.37, 2.45, 2.46, 2.46, 2.49, 2.5, 2.62, 2.75], "Ta": [2.71, 2.75, 2.91]}, "guest_Voronoi_volume_A3": 12.5, "largest_move_of_the_host_A": 0.12, "guest_Bader_charge_e": -0.25, "segregation_energy_eV": -0.4}}, {"form": "in place of Cu, 1.1 Å from the plane", "such_places_per_nm2": 1.39, "r²SCAN": {"site_without_the_guest": {"neighbours": "9 Cu at a mean 2.56 Å and 3 Ta at a mean 2.87 Å", "Voronoi_volume_A3": 12.5}, "guest_to_neighbours_A": {"Cu": [2.35, 2.37, 2.38, 2.44, 2.45, 2.58, 2.73, 2.74], "Ta": [2.56, 2.84, 2.99]}, "guest_Voronoi_volume_A3": 12.3, "largest_move_of_the_host_A": 0.1, "guest_Bader_charge_e": -0.19, "segregation_energy_eV": -0.4}}], "lowest_form": {"segregation_energy_eV": {"r²SCAN": -0.58, "PBEsol": -0.54, "RPBE": -0.62}, "agreement": "The methods agree on the sign. In r²SCAN, PBEsol and RPBE the interface binds the guest. They span 0.08 eV, or 13% of the largest."}, "cohesion": {"method": "The cell is parted between its two materials by 13 Å of vacuum, with a dipole correction, and relaxed. The change in the work of separation is the guest's energy on the faces less that in its lowest form at the interface (Rice and Wang's measure), so a positive one strengthens it and a negative one embrittles it. This is ideal brittle parting, with no plasticity, and it matters only as far as the guest gathers there. r²SCAN relaxed 11 of the potential's forms on the faces. The two materials stay joined at the cell's second interface.", "lab_check": "This sort missed its lab check, of the sign of a guest's effect on adhesion. With the guest in the lowest form that counted on either face, r²SCAN (in some cases r²SCAN+rVV10) had the right sign in 12 of 13 cases where it lowers a measured adhesion, and in 6 of 11 where it raises one (3 of 11 before we found values on oxides' faces unsound, and stopped counting them). With the guest kept on the wire's face those were 9 of 13 and 9 of 11. Most of the measurements are loose, and a bare face can be far more reactive than a real one.", "doubts": ["Some of these results are doubtful; see the notes after them."], "with_the_guest_on_the_face_of_the_wire": {"form": "in place of Cu, in the outermost plane of the face of Cu", "r²SCAN": {"site_without_the_guest": {"neighbours": "9 Cu at a mean 2.52 Å"}, "guest_to_neighbours_A": {"Cu": [2.49, 2.5, 2.5, 2.5, 2.5, 2.5, 2.53, 2.53, 2.53]}, "largest_move_of_the_host_A": 0.07, "guest_Bader_charge_e": 0.0, "change_in_work_function_eV": -0.01, "segregation_energy_eV": -0.43}, "change_in_work_of_separation_eV_per_guest": {"r²SCAN": 0.15, "PBEsol": 0.16, "RPBE": 0.32}}, "with_the_guest_on_the_face_of_the_other_material": {"form": "added, 1.8 Å beyond the outermost plane of the face of TaN", "r²SCAN": {"guest_to_neighbours_A": {"Ta": [2.49, 2.5, 2.9], "N": [3.42, 3.72, 3.81]}, "largest_move_of_the_host_A": 0.08, "guest_Bader_charge_e": -0.81, "change_in_work_function_eV": 0.08}}, "notes_on_the_results": {"doubts": ["The clean Cu parts more easily within itself, so this isn't where the joint would break, and its own atoms may also gain by staying on the other face."]}}, "structure": {"about": "The lowest form at the interface, relaxed in r²SCAN, in Å, from the guest outwards. The interface is normal to z.", "cell": [[8.849, 2.19, 0.0], [-6.321, 6.569, 0.0], [-0.134, -0.083, 24.787]], "atoms": "Si 0.00 0.00 0.00; Cu -0.04 -1.49 -1.74; Cu -1.27 0.79 -1.73; Cu 1.32 0.72 -1.73; Cu -0.83 2.26 0.52; Cu 2.38 -0.37 0.54; Ta 0.02 0.04 2.47; Cu 0.83 -2.28 0.52; Cu -1.54 -1.88 0.55; Cu -2.40 0.41 0.54; Cu 1.57 1.90 0.51; Cu -2.60 -1.39 -1.57; Cu 2.53 -1.55 -1.57; Cu 0.10 2.98 -1.58; Cu -1.28 -0.72 -3.72; Cu 1.29 -0.74 -3.72; Cu 0.02 1.49 -3.72; Cu -1.23 -3.59 -1.50; Ta 2.18 -2.14 2.72; Cu -2.49 2.89 -1.50; Cu 3.75 0.73 -1.50; Ta -2.12 2.25 2.74; Ta 0.82 2.97 2.76; Ta -2.97 -0.79 2.78; Ta 2.99 0.77 2.78; Ta -0.88 -2.97 2.80; Cu -3.80 0.77 -1.55; Cu 1.26 -3.67 -1.56; Cu 2.58 2.93 -1.56; N -1.17 -1.13 3.89; N 1.62 -0.47 3.97; N -0.42 1.65 3.97; Cu 3.89 -2.32 0.59; Cu -3.90 2.36 0.63; Cu 0.02 -2.94 -3.70; Cu -2.54 1.48 -3.70; Cu 2.56 1.49 -3.69; Cu -4.86 0.03 0.63; Cu 4.89 0.01 0.60; N 0.90 -3.26 3.96; N -3.24 0.99 3.99; Cu -2.51 -2.91 -3.59; Cu -1.25 3.66 -3.59; Cu 3.81 -0.72 -3.59; N 2.37 2.33 4.14; Cu -3.80 -0.71 -3.64; Cu 2.55 -2.93 -3.64; Cu 1.30 3.68 -3.64; Cu 5.07 -1.45 -1.50; Ta -1.64 0.44 5.38; Ta 0.37 -1.68 5.38; Ta 1.10 1.07 5.43; Cu 0.02 0.01 -5.74; Ta 5.07 -1.43 2.79; Ta -5.07 1.46 2.91; N 3.80 -2.66 4.05; N 4.59 0.19 4.18; Cu -1.26 -2.19 -5.72; Cu 2.57 0.01 -5.72; Cu -1.26 2.22 -5.72; Cu -2.53 0.02 -5.75; Cu 1.29 -2.19 -5.74; Cu 1.29 2.22 -5.74; Ta -2.41 -2.32 5.40; Ta 3.21 -1.09 5.42; Ta -0.98 3.25 5.43; Cu -5.04 1.47 -3.67; Cu -6.39 2.04 0.63; Cu 6.41 -2.05 0.61; N -0.14 -0.14 6.91; Ta -4.63 -0.16 5.22; Ta -3.82 2.66 5.37; Cu 3.82 -2.17 -5.68; N 0.87 2.97 6.49; N 2.99 0.75 6.50; Cu -3.78 2.21 -5.77; N -3.12 -0.70 6.67; N -0.84 -3.09 6.71; N -2.26 2.04 6.83; N 1.95 -2.33 6.83; Cu 5.08 0.01 -5.68; Cu -5.03 0.02 -5.76; Cu 0.01 -1.47 -7.76; Cu 1.31 0.75 -7.75; Cu -1.26 0.77 -7.76; N 6.67 -1.98 4.18; Ta -0.40 1.71 7.94; Ta 1.70 -0.46 7.95; Ta -1.48 -1.40 7.94; Cu -2.53 -1.46 -7.77; N 5.07 -1.44 6.42; Cu 0.02 2.97 -7.76; Cu 2.58 -1.45 -7.77; Ta 2.32 2.24 7.93; N -5.14 1.39 6.73; Ta -6.67 1.99 5.23; Cu -1.26 -3.65 -7.80; Cu -2.51 2.96 -7.81; Cu 3.85 0.74 -7.80; Cu 1.28 -3.64 -7.86; Cu -3.77 0.75 -7.87; Cu 2.56 2.93 -7.85; Cu 6.34 -2.17 -5.68; Cu -6.30 2.19 -5.77; Ta -3.50 0.83 8.12; Ta 0.69 -3.53 8.14; Ta 4.52 0.06 7.94; Ta 3.83 -2.64 7.90; Cu 5.08 -1.44 -7.76; N -1.71 0.39 9.24; N 0.34 -1.72 9.24; N 1.09 1.07 9.40; Cu 1.29 -0.76 -9.73; Cu 0.07 1.52 -9.73; Cu -1.28 -0.69 -9.75; N 3.21 -1.07 9.35; N -0.98 3.24 9.35; N -2.64 -2.57 9.36; Cu -0.07 -2.94 -9.87; Cu 2.64 1.40 -9.86; Cu -2.48 1.58 -9.89; N -3.81 2.67 9.21; N -4.81 -0.43 9.26; Ta 6.54 -2.06 7.94; Cu -2.54 -2.90 -9.88; Cu -1.21 3.70 -9.87; Cu 3.84 -0.74 -9.87; Cu -3.72 -0.70 -9.95; Cu 2.51 -2.87 -9.94; Cu 1.29 3.62 -9.95; Ta -0.16 -0.16 10.73; Ta 0.73 2.84 10.62; Ta 2.83 0.67 10.63; Ta -3.08 -0.83 10.57; Ta -2.28 2.03 10.61; Ta 1.99 -2.34 10.61; Ta -0.88 -3.03 10.58; Cu -5.03 1.47 -9.97; Cu 0.04 0.04 -11.58; Ta 4.93 -1.58 10.51; N -6.94 1.78 9.27; Ta -5.15 1.37 10.48; Cu 2.46 -0.39 -11.92; Cu 1.57 1.91 -11.94; Cu 0.90 -2.24 -11.95; Cu -0.85 2.33 -11.95; Cu -1.52 -1.89 -11.96; Cu -2.37 0.38 -11.98; Cu 3.91 -2.32 -12.04; Cu -3.85 2.34 -12.06; Cu -4.86 0.01 -12.08; Cu 4.92 0.00 -12.06; Cu -6.36 2.06 -12.08; Cu 6.44 -2.02 -12.05"}, "run_times": ["relaxations with the learned potential PET-MAD, which propose the guest's sites, 3 runs (108 to 154 atoms): 118 to 457 s each on 16 vCPUs (AMD EPYC, Intel Xeon).", "r²SCAN relaxation, 4 runs (108 to 109 atoms): 95 to 189 s each on 8 vCPUs (AMD EPYC, Intel Xeon).", "r²SCAN single point, with a search for lower electronic states, in the DFT code, 3 runs (108 to 154 atoms): 36 to 99 s each on one H200.", "r²SCAN single point, with a search for lower electronic states, in the DFT code, 8 runs (108 to 154 atoms): 763 to 3,303 s each on 16 vCPUs (Intel Xeon, Intel Xeon 6975P-C).", "PBEsol stresses of the perfect crystal, for its lattice, in the DFT code (1 atoms): 4 s on 16 vCPUs (AMD EPYC).", "PBEsol single point, with a search for lower electronic states, in the DFT code, 3 runs (108 to 154 atoms): 22 to 44 s each on one H200.", "RPBE stresses of the perfect crystal, for its lattice, in the DFT code (1 atoms): 5 s on 16 vCPUs (AMD EPYC).", "RPBE single point, with a search for lower electronic states, in the DFT code, 2 runs (108 to 154 atoms): 25 to 50 s each on one H200.", "RPBE single point, with a search for lower electronic states, in the DFT code, 3 runs (108 to 155 atoms): 30 to 63 s each on one H100.", "r²SCAN relaxation, in which at least one calculation stopped for want of memory: 222 s on 8 vCPUs (AMD EPYC).", "r²SCAN relaxation, 16 runs (154 to 155 atoms): 307 to 3,625 s each on 16 vCPUs (AMD EPYC, AMD EPYC 9755, Intel Xeon).", "PBEsol single point, with a search for lower electronic states, in the DFT code, 2 runs (154 atoms): 705 to 995 s each on 16 vCPUs (AMD EPYC).", "RPBE single point, with a search for lower electronic states, in the DFT code, 2 runs (154 atoms): 667 to 818 s each on 16 vCPUs (AMD EPYC).", "r²SCAN relaxation (154 atoms): 34 s on one H200.", "r²SCAN relaxation, 7 runs (154 to 155 atoms): 39 to 63 s each on one H100.", "r²SCAN single point, with a search for lower electronic states, in the DFT code, 3 runs (154 to 155 atoms): 91 to 117 s each on one H100.", "PBEsol single point, with a search for lower electronic states, in the DFT code, 2 runs (154 to 155 atoms): 48 to 56 s each on one H100."]}